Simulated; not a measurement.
{"formula": "K2ZrGe2O7", "space_group": "C2/c", "property": "point defect", "of": {"defect": "Al on Zr's site"}, "method": {"name": "HSE06 supercell at one k-point, with the atoms held where r²SCAN left them after a search in PBEsol, and corrected for its size", "program": "VASP 6.6.1, with our DFT code for the band gap and the permittivities, and pydefect 0.10.1 for the correction", "known_error": "Only two deep acceptors' levels were checked, which were 0.06 and 0.13 eV deeper than measured; it binds localised holes less deeply than our study in r²SCAN, by up to 2 eV in the widest gaps."}, "notes": ["Charges from +3 to −1 were calculated, in a supercell of 72 atoms whose images lie 9.7 Å apart. There, at one mean-value k-point, away from Γ, VASP relaxed 15 defect structures with PBEsol, and then, with r²SCAN, the best at each charge that the defect held. A relaxation stops, often at its first step in the second functional, once it is predicted to gain under 4 meV more in the first or 8 meV in the second, and that gain is counted. One that runs out of steps may have up to 50 meV left. The size correction (after Kumagai and Oba) uses a static permittivity of 10.4 to 13.9 by axis.", "This Al has no valence electron left to give once the defect's charge is −1, so at +1 the further holes are on the host's atoms. Only the nearest neighbours are listed, so longer bonds may be left out.", "The remaining notes are on the crystal's structure and ground state.", "The gap in r²SCAN is typically 20 to 30% too narrow, by our tests."], "caution": "Some of these results are doubtful; see the notes after them.", "values": {"host_band_gap_eV": 5.94, "stable_charges": [1, 0, -1], "transition_levels": [{"charges": "+1/0", "above_valence_band_eV": 1.13, "below_conduction_band_eV": 4.81}, {"charges": "0/-1", "above_valence_band_eV": 1.5, "below_conduction_band_eV": 4.44}]}, "structure": {"cell": {"a": 9.992, "b": 5.56, "c": 12.964, "beta": 105.21}, "sites": [["K", "8f", 0.1502, 0.2088, 0.6795], ["Zr", "4c", 0.25, 0.25, 0], ["Ge", "8f", 0.0363, 0.2811, 0.3781], ["O", "4e", 0, 0.1391, 0.25], ["O", "8f", 0.1221, 0.4488, 0.8716], ["O", "8f", 0.1268, 0.3404, 0.1022], ["O", "8f", 0.1319, 0.0599, 0.4587]], "relaxed_in": "r²SCAN", "starting_structure": "a measured one from the Crystallography Open Database"}, "ground_state": {"method": "r²SCAN", "program": "our DFT code", "energy_above_hull_meV_per_atom": 0, "magnetic_order": "none"}, "notes_on_the_results": {"notes": ["VASP then ran HSE06 on three of the defect's structures and on the perfect cell, with the atoms held. Those are the states that were stable in r²SCAN or might become so, and the hybrid hasn't tested any other charge. The valence-band top is the perfect cell's highest level, moved by r²SCAN's step from its k-point to the true top, and the gap of 5.9 eV is HSE06's by our DFT code.", "As the Fermi level rises through the gap, the defect's charge goes from +1 to 0, then −1. (+1/0) lies 1.13 eV above the valence-band top and 4.81 eV below the conduction-band bottom. (0/−1) lies 1.50 eV above the valence-band top and 4.44 eV below the conduction-band bottom.", "Counting from the valence-band top, the study from r²SCAN's energies, in the same gap, has (+1/0) unsettled at 0.21 eV; (0/−1) at 2.10 eV. That study's energy at a charge of 0 isn't plain r²SCAN's, whose self-interaction tends to spread a carrier. The trapped hole's energy is taken from its orbital, as calculated in the same structure without that carrier.", "At a charge of −1, it has 6 O at 1.94 to 1.97 Å, where Zr had 6 O at 2.08 to 2.12 Å. At a charge of 0, with one unpaired electron and 83% of the atoms' spin on one O, it has 5 O at 1.82 to 1.92 Å, where Zr had 6 O at 2.08 to 2.12 Å (of which 1 O is now 2.48 Å away), and lies 0.3 Å off the site. At a charge of +1, it has 5 O at 1.77 to 2.18 Å, where Zr had 6 O at 2.08 to 2.12 Å (of which 1 O is now 2.88 Å away), and lies 0.4 Å off the site, and one O atom has moved 1.6 Å off its site, and two O have formed a bond of 1.49 Å.", "At a charge of +1, HSE06 leaves a force of 0.9 eV/Å, net of any in the perfect cell, on an atom, so that state might gain up to some tenths of an eV by relaxing. With self-interaction taken out, the study in r²SCAN traps a hole 2.10 eV from the valence-band top, at a charge of 0. Methods can differ by half an eV or more on such a carrier, even on one structure.", "In the study in r²SCAN, the last hole at a charge of +1 is bound hardly more deeply, if at all, than one that traps itself in the perfect crystal, which gains 1.11 eV with its self-interaction avoided. So it may belong or pass to the host, and that charge may not be stable. HSE06 often makes so wide a gap too narrow, by a few tenths of an eV or, in the widest, by over 2 eV, so levels may lie further from one edge or both than is given, and one just inside the true gap may be missed."]}, "run_times": {"this_property": ["Our DFT code, r²SCAN single point (24 atoms, 32 k-points): 12 s on 4 vCPUs (AMD EPYC).", "Our DFT code, HSE06 single point with band energies (24 atoms, 15 k-points, bands at 2 k-points): 73 s on 16 vCPUs (Intel Xeon).", "Our DFT code, r²SCAN single point with band energies (24 atoms, 54 k-points, bands at 4 k-points): 30 s on 4 vCPUs (Intel Xeon).", "Our DFT code, r²SCAN DFPT Γ-point phonons, permittivity and Born charges with their ground state (24 atoms, 32 k-points, further k-points of its own for the field's response): 41 s on 16 vCPUs (AMD EPYC).", "pydefect, finite-size charge corrections, 22 runs: 2 to 4 s each on 4 vCPUs, summing to 55 s.", "Its runs, timed or not, include those on the perfect crystal, and the semilocal search for the defect's structures."]}}